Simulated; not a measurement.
{"formula": "Mg2AlSi2", "space_group": "P-1", "property": "relaxed structure and formation energy", "method": {"name": "r²SCAN", "program": "dft", "known_error": "On alloys and other crystals with few anions or none in our tests, it missed measured formation enthalpies by 0.05 eV per atom and volumes by 1.5% on average. Its competing phases and elements may have used any of our builds. Put on one zero, their energies agreed within 0.13 meV per atom in nine of ten, but about one magnetic run in fifty ended in another state."}, "notes": ["The hull is built from a list of measured and predicted phases of these elements, in the same method. Most of those were relaxed by a learned potential and then loosely by DFT, which in a few left the potential's cell as it was.", "The states at the Fermi level are averaged over about 0.1 eV.", "A label such as Mg1 counts that element's sites, in the structure's order.", "The formation energy is relative to hcp Mg, fcc Al and diamond Si.", "Our list of phases has no other structure of this formula, so none was compared."], "values": {"formation_energy_eV_per_atom": -0.001, "energy_above_hull_meV_per_atom": 121, "cohesive_energy_eV_per_atom": 3.27, "band_gap_eV": 0.0, "states_at_fermi_level_per_eV_per_atom": 0.26, "unenhanced_sommerfeld_coefficient_mJ_per_K2_per_mol_of_atoms": 0.61, "density_g_per_cm3": 2.4, "volume_Å3_per_atom": 18.27, "magnetic_order": "none", "dimensions_of_bonding": 3, "is_polar": false, "nearest_neighbours_Å": {"Si–Si": 2.4, "Al–Si": 2.52, "Mg–Si": 2.72}, "neighbours": {"Mg1": "5 Si at 2.72 to 2.98 Å, 6 Mg at 3.17 to 3.49 Å and 1 Al at 3.18 Å [1 more Si at 3.49 Å]", "Mg2": "6 Si at 2.79 to 3.19 Å, 4 Al at 3.00 to 3.18 Å and 3 Mg (1 at 3.17, 1 at 3.30 and 1 at 3.44 Å) [1 more Si at 3.60 Å]", "Al": "4 Si at 2.52 to 2.56 Å, 5 Mg at 3.00 to 3.18 Å and 2 Al at 3.03 and 3.06 Å", "Si1": "1 Si at 2.40 Å, 3 Al (1 at 2.52, 1 at 2.53 and 1 at 2.56 Å) and 5 Mg at 2.74 to 3.19 Å [1 more Mg at 3.60 Å]", "Si2": "1 Si at 2.41 Å, 1 Al at 2.54 Å and 6 Mg at 2.72 to 2.98 Å [1 more Mg at 3.49 Å]"}, "lowest_mixture_of_other_formulas": [{"formula": "Mg2Si", "space_group": "Fm-3m", "share_of_atoms": 0.6, "formation_energy_eV_per_atom": -0.204, "structure_is_from": "the Materials Project"}, {"formula": "Al", "share_of_atoms": 0.2}, {"formula": "Si", "share_of_atoms": 0.2}], "energy_above_that_mixture_meV_per_atom": 121}, "structure": {"cell": {"a": 4.278, "b": 5.548, "c": 8.394, "alpha": 87.6, "beta": 76.73, "gamma": 70.48}, "sites": [["Mg", "2i", 0.1278, 0.2037, 0.0893], ["Mg", "2i", 0.3349, 0.1591, 0.7015], ["Al", "2i", 0.3382, 0.436, 0.3724], ["Si", "2i", 0.0728, 0.8109, 0.5775], ["Si", "2i", 0.3308, 0.6645, 0.104]], "relaxed_in": "r²SCAN", "before_relaxation": {"source": "a calculated one from the Alexandria database", "space_group": "P-1", "cell": {"a": 4.412, "b": 5.555, "c": 8.348, "alpha": 86.95, "beta": 77.27, "gamma": 68.82}, "sites": [["Mg", "2i", 0.1271, 0.2097, 0.0889], ["Mg", "2i", 0.3285, 0.1573, 0.6991], ["Al", "2i", 0.3477, 0.4279, 0.3734], ["Si", "2i", 0.0646, 0.8088, 0.5764], ["Si", "2i", 0.3353, 0.6656, 0.105]]}}, "notes_on_the_results": {"notes": ["DFT reaches this structure both by itself and after a learned potential has taken the relaxation's first steps. No distortion of lower symmetry was looked for, except any that an order of spins or orbitals brings, so the crystal may be unstable against one.", "No moments survive from a start with parallel spins.", "Its electrons could fill whole bands, but these overlap the next by at least 1.40 eV."]}, "run_times": {"relaxation_and_ground_state": ["The learned potential PET-MAD, first guess at the structure, which DFT may not use (10 atoms): 12 s on 4 vCPUs (Intel Xeon).", "r²SCAN single point, 2 runs (10 atoms, 60 k-points, spin-polarised): 19 to 20 s each on 4 vCPUs (Intel Xeon).", "r²SCAN single point, 3 runs (10 atoms): from 6 s (192 k-points, spin-polarised, light settings) to 8 s (540 k-points) on 16 vCPUs (Intel Xeon), summing to 21 s.", "r²SCAN relaxation, 3 runs (10 atoms): from 6 s (90 k-points, 4 steps) to 34 s (540 k-points, 10 steps) on 16 vCPUs (Intel Xeon), summing to 51 s.", "r²SCAN single point with band energies (10 atoms, 252 k-points, bands at 634 k-points): 10 s on 16 vCPUs (Intel Xeon).", "Together these used 25 vCPU-minutes."]}}